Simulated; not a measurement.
{"material": "amorphous SiO₂/largely crystalline HfO₂ with an oxide layer of Mo, at 10.9×10¹⁴ cations/cm²", "family": "thinner and thicker dipole layers between amorphous silica and largely crystalline hafnia", "design": {"dopant": "Mo", "codopant": null, "share": 50, "cations": 12}, "added_cations_1e14_per_cm2": {"Mo": 10.88}, "method": "Learned potentials made this structure. NEP89 quenched the two films, and PET-MAD relaxed them, and then, with every mass set to 25 u, melted the middle of the stack at 5000 K, held it at 3200 K for 4.5 ps, cooled it to 1400 K in 9 ps and then to 100 K, and relaxed it. r²SCAN at 500 eV (PAW, Γ point, dipole correction) then relaxed it for up to 12 steps, towards 0.12 eV/Å. Atoms tagged 0 stayed where the potentials put them, and those tagged 2 moved as one body. The undoped stacks' and crystalline oxides' values were calculated beforehand in the DFT code, with the same PAW files. A threshold shift is the vacuum step of a blank, which is the same stack with a layer of HfO₂, less this stack's. The blank's layer has as many cations as this one. What HSE06 adds to the blank is taken from a blank with eight. No cell was tested for whether bonds still join the silica to the hafnia.", "check_against_measurements": "At this dose the method failed its check. With La, Al and Y, mean shifts from the blank were 0.37 V off, where predicting no shift gives 0.29, though the three came out in the measured order. From the stack with no layer, which wasn't the check's zero, they were 0.20 V off. The measured values were interpolated or scaled from other doses, and the other elements and quantities are unchecked at this one. No measured shift was compared for Mo.", "limits": "There is no silicon channel, gate metal or fixed charge, and the layer was put at the interface by hand. The potentials have no explicit long-range electrostatics. PET-MAD's energies favour large dipoles more than r²SCAN's do, so it probably exaggerates differences between layers. The slab's free faces can set its gap. The melt's height is fixed by an assumed volume for each oxide, which the added thickness mostly repeats.", "note": "This is one small glass. Its step scatters from glass to glass by 0.6 to 1.2 V, depending on the layer, so only the mean of many is a prediction. A state's shares are as the DFT code divides it among the atoms, and another division would give other shares.", "zero_of_the_shifts": "The blank only adds HfO₂ to HfO₂, which should shift nothing, yet its vacuum step lies 0.41 ± 0.05 V from that of the stack with no layer, for an unknown cause. So the zero of these shifts is unsure by about that much, and those from the blank were mostly more negative than the measured ones.", "threshold_shift_of_all_cells_V": {"mean": -0.455, "standard_error": 0.092, "cells": 126, "mean_from_the_stack_with_no_layer": -0.041}, "r2SCAN": {"vacuum_step_hafnia_less_silica_eV": 0.198, "slab_gap_eV": 1.081, "highest_filled_state_shares": {"Si": 0.0, "O": 0.95, "Hf": 0.05, "Mo": 0.0}, "lowest_empty_state_shares": {"Si": 0.02, "O": 0.37, "Hf": 0.0, "Mo": 0.61}, "threshold_shift_V": -2.134, "largest_force_left_eV_per_angstrom": 1.659, "dopants": {"Mo": {"effective_coordination_number": 3.99, "oxygen_bond_angstrom": 1.785, "share_of_its_oxygens_on_Si": 0.27, "share_of_its_oxygens_on_Hf": 0.2}}, "Si_O_Si_bridges": 42, "oxygens_on_one_Si": 12, "O_O_bonds": 0}, "structure_from_the_learned_potentials": {"cell_angstrom": [10.5, 10.5, 33.0], "elements": "Si O Si Si Si O O Si O O Si O O O O O Si O Si O O O O Si O Si Si O O O O Si O O O Si Si Si O O O Si Si Si Si O Si O O O O O O Si O O Si O O O O O O O O O Si O O Si O O Hf Hf O O O O Hf O Hf O O O O O O O Hf O O O O Hf Hf O O O Hf Hf O O Hf Hf O O O Hf O O O O O O O Hf Hf O Hf O O O O O O O O Hf O Hf O Hf Hf O O Hf O Hf O Hf O Hf Hf O O Mo Mo O O O O O O O Mo O O Mo O Mo O O O O O O O Mo O O O Mo Mo Mo O O O O O O O Mo O Mo Mo O O O O O O O", "tags": "000101000001100001110101011000110100001110110110101011000011010011101011212221211122111211212222122122212211221122212211112211121211211221221111111111111111111111111111111111111111111111111111", "positions_angstrom": [[4.517, 4.554, 6.239], [3.075, 4.313, 6.932], [4.161, 9.939, 6.256], [8.449, 7.799, 12.117], [8.043, 7.101, 6.322], [4.159, 0.553, 10.32], [4.951, 3.144, 5.582], [3.866, 0.668, 8.737], [1.1, 3.578, 8.599], [8.564, 9.489, 8.688], [5.426, 1.963, 6.6], [0.571, 0.124, 13.071], [7.28, 3.786, 10.906], [9.339, 2.092, 8.327], [1.422, 2.11, 6.492], [8.844, 5.83, 5.725], [1.598, 0.598, 7.072], [4.335, 4.235, 16.605], [4.364, 0.74, 11.911], [7.785, 1.049, 10.196], [9.036, 8.365, 6.384], [5.941, 5.877, 15.133], [6.899, 2.22, 7.165], [8.62, 2.876, 13.707], [2.257, 0.732, 8.551], [4.853, 5.896, 11.068], [8.516, 10.077, 10.18], [7.51, 6.721, 7.819], [4.508, 1.939, 7.953], [8.569, 0.456, 6.43], [5.228, 3.182, 18.8], [0.349, 9.504, 11.902], [5.689, 4.797, 7.346], [3.38, 6.248, 15.2], [2.621, 10.382, 6.037], [6.006, 6.187, 8.118], [9.541, 4.578, 6.441], [8.461, 1.982, 6.946], [3.896, 7.19, 11.266], [5.632, 6.039, 9.672], [10.052, 10.253, 10.71], [9.264, 9.726, 7.22], [3.881, 3.534, 12.499], [4.501, 5.043, 15.268], [1.624, 3.633, 7.046], [9.661, 3.151, 10.518], [8.219, 2.434, 10.942], [5.227, 0.574, 5.784], [7.818, 8.93, 11.126], [0.638, 4.596, 6.182], [4.319, 4.15, 13.919], [5.017, 7.252, 7.397], [8.243, 1.914, 12.469], [2.606, 7.659, 12.112], [9.304, 4.631, 8.074], [4.519, 5.859, 5.248], [5.155, 7.275, 5.771], [0.322, 10.137, 7.265], [3.918, 4.587, 11.272], [1.744, 6.376, 12.644], [6.736, 7.377, 5.387], [7.718, 7.446, 16.513], [4.384, 8.617, 5.35], [4.37, 9.854, 7.896], [1.712, 8.789, 11.361], [6.029, 5.719, 12.19], [7.49, 5.036, 11.958], [8.979, 3.137, 5.924], [5.269, 8.554, 15.085], [10.008, 3.449, 8.959], [2.312, 3.011, 12.595], [8.16, 4.39, 13.313], [3.733, 2.94, 26.232], [1.977, 6.656, 23.647], [8.977, 1.529, 25.746], [3.736, 1.568, 27.706], [1.986, 4.058, 25.93], [5.476, 10.353, 22.133], [0.235, 2.943, 26.227], [7.258, 2.681, 24.115], [5.498, 1.253, 23.628], [1.969, 3.19, 22.462], [5.482, 1.529, 25.746], [3.731, 6.828, 27.677], [5.589, 5.074, 22.085], [0.247, 7.945, 24.087], [0.069, 7.467, 18.439], [1.988, 9.314, 25.918], [5.455, 6.468, 23.574], [9.069, 9.818, 18.202], [7.234, 4.388, 27.75], [0.411, 5.424, 23.448], [3.73, 4.386, 27.752], [0.237, 8.198, 26.198], [5.482, 5.536, 27.316], [8.982, 4.055, 25.935], [5.196, 6.022, 18.478], [3.74, 9.624, 27.736], [8.987, 0.273, 27.324], [0.306, 9.217, 22.311], [5.482, 4.056, 25.94], [0.236, 4.388, 27.745], [7.237, 8.194, 26.202], [3.963, 3.759, 22.162], [0.233, 6.828, 27.67], [5.479, 6.783, 25.724], [3.858, 2.687, 24.04], [9.019, 6.541, 23.562], [5.491, 9.312, 25.921], [1.986, 6.788, 25.72], [7.318, 9.177, 20.234], [2.006, 0.0, 22.02], [7.231, 1.57, 27.707], [0.238, 9.625, 27.736], [0.236, 1.569, 27.697], [8.975, 1.331, 23.632], [3.738, 8.195, 26.2], [7.231, 6.828, 27.678], [7.267, 3.974, 22.45], [3.724, 7.946, 24.075], [3.646, 4.715, 20.271], [7.391, 3.966, 20.236], [8.978, 6.784, 25.721], [7.24, 9.625, 27.741], [7.252, 5.423, 23.918], [0.662, 5.224, 20.434], [7.536, 9.854, 15.384], [1.985, 5.536, 27.309], [0.194, 0.179, 23.723], [7.231, 2.942, 26.233], [0.13, 2.685, 24.064], [7.133, 9.122, 22.479], [8.984, 5.536, 27.311], [8.061, 1.426, 19.58], [7.218, 7.9, 24.103], [5.489, 0.274, 27.325], [1.99, 1.531, 25.744], [0.065, 3.868, 22.085], [8.986, 9.313, 25.919], [1.989, 0.274, 27.322], [7.283, 0.123, 23.88], [1.98, 1.426, 23.574], [3.734, 9.247, 22.391], [3.686, 0.202, 23.868], [3.609, 0.652, 18.562], [0.723, 5.796, 18.748], [6.771, 7.518, 15.154], [0.288, 9.524, 16.266], [3.064, 0.591, 12.979], [3.92, 8.933, 20.314], [2.381, 3.192, 18.368], [5.218, 10.079, 12.612], [10.325, 4.735, 17.81], [7.665, 7.655, 13.553], [1.652, 6.08, 14.531], [10.384, 9.487, 20.238], [6.676, 1.177, 17.392], [2.086, 1.903, 19.475], [0.652, 2.425, 20.377], [6.846, 0.898, 15.704], [10.235, 2.659, 13.796], [1.208, 4.483, 14.825], [1.063, 0.516, 18.412], [8.428, 6.292, 11.489], [1.94, 7.937, 22.104], [9.94, 8.296, 12.48], [8.986, 8.025, 22.223], [3.829, 9.409, 18.623], [0.527, 7.057, 15.309], [5.208, 8.95, 17.735], [3.323, 2.116, 20.691], [7.024, 2.934, 18.895], [4.075, 4.779, 18.549], [4.053, 9.745, 14.278], [5.64, 2.576, 22.104], [5.234, 0.815, 14.982], [3.052, 10.075, 15.575], [7.716, 3.72, 17.582], [3.066, 8.36, 13.504], [5.493, 7.872, 22.2], [8.838, 0.03, 21.859], [8.655, 10.237, 19.953], [2.447, 5.799, 18.12], [1.343, 1.763, 13.582], [0.447, 9.378, 17.922], [2.271, 8.678, 17.976], [1.85, 1.728, 15.148], [8.932, 2.647, 22.111], [4.834, 2.282, 12.13], [8.909, 5.163, 22.061], [3.547, 5.422, 23.401], [7.862, 2.326, 15.014]]}, "structure_after_r2SCAN": {"cell_angstrom": [10.5, 10.5, 33.0], "elements": "Si O Si Si Si O O Si O O Si O O O O O Si O Si O O O O Si O Si Si O O O O Si O O O Si Si Si O O O Si Si Si Si O Si O O O O O O Si O O Si O O O O O O O O O Si O O Si O O Hf Hf O O O O Hf O Hf O O O O O O O Hf O O O O Hf Hf O O O Hf Hf O O Hf Hf O O O Hf O O O O O O O Hf Hf O Hf O O O O O O O O Hf O Hf O Hf Hf O O Hf O Hf O Hf O Hf Hf O O Mo Mo O O O O O O O Mo O O Mo O Mo O O O O O O O Mo O O O Mo Mo Mo O O O O O O O Mo O Mo Mo O O O O O O O", "tags": "000101000001100001110101011000110100001110110110101011000011010011101011212221211122111211212222122122212211221122212211112211121211211221221111111111111111111111111111111111111111111111111111", "positions_angstrom": [[4.517, 4.554, 6.239], [3.075, 4.313, 6.932], [4.161, 9.939, 6.256], [8.721, 7.891, 12.281], [8.043, 7.101, 6.322], [4.233, 0.703, 10.29], [4.951, 3.144, 5.582], [3.866, 0.668, 8.737], [1.1, 3.578, 8.599], [8.564, 9.489, 8.688], [5.426, 1.963, 6.6], [0.75, 0.38, 12.913], [7.472, 3.906, 11.057], [9.339, 2.092, 8.327], [1.422, 2.11, 6.492], [8.844, 5.83, 5.725], [1.598, 0.598, 7.072], [5.206, 4.441, 16.65], [4.518, 1.017, 11.835], [7.898, 1.075, 10.332], [9.036, 8.365, 6.384], [6.355, 6.367, 15.325], [6.899, 2.22, 7.165], [9.026, 3.042, 13.716], [2.257, 0.732, 8.551], [5.092, 6.159, 11.161], [8.621, 10.083, 10.21], [7.51, 6.721, 7.819], [4.508, 1.939, 7.953], [8.569, 0.456, 6.43], [6.46, 3.353, 18.787], [0.557, 9.675, 11.84], [5.689, 4.797, 7.346], [3.719, 6.211, 15.198], [2.621, 10.382, 6.037], [6.006, 6.187, 8.118], [9.541, 4.578, 6.441], [8.461, 1.982, 6.946], [4.121, 7.443, 11.288], [5.684, 6.117, 9.674], [10.191, 10.276, 10.608], [9.264, 9.726, 7.22], [4.3, 3.78, 12.682], [5.075, 5.296, 15.324], [1.624, 3.633, 7.046], [9.759, 3.16, 10.519], [8.342, 2.49, 11.044], [5.227, 0.574, 5.784], [8.009, 8.94, 11.221], [0.638, 4.596, 6.182], [5.065, 4.357, 13.98], [5.017, 7.252, 7.397], [8.495, 2.026, 12.579], [2.814, 7.891, 12.135], [9.304, 4.631, 8.074], [4.519, 5.859, 5.248], [5.155, 7.275, 5.771], [0.322, 10.137, 7.265], [4.193, 4.866, 11.498], [1.987, 6.597, 12.666], [6.736, 7.377, 5.387], [8.681, 7.22, 16.529], [4.384, 8.617, 5.35], [4.37, 9.854, 7.896], [1.932, 8.978, 11.304], [6.367, 6.039, 12.169], [7.758, 5.192, 12.066], [8.979, 3.137, 5.924], [5.708, 8.784, 14.724], [10.008, 3.449, 8.959], [2.765, 3.368, 13.045], [8.344, 4.499, 13.439], [5.089, 2.922, 26.206], [3.337, 6.643, 23.63], [10.332, 1.511, 25.721], [5.091, 1.55, 27.68], [3.341, 4.04, 25.904], [6.834, 10.333, 22.069], [1.59, 2.926, 26.201], [8.606, 2.654, 24.084], [6.854, 1.23, 23.598], [3.326, 3.148, 22.458], [6.837, 1.512, 25.72], [5.086, 6.81, 27.651], [6.925, 5.061, 22.062], [1.624, 7.941, 24.033], [1.291, 7.511, 18.493], [3.344, 9.297, 25.892], [6.795, 6.445, 23.565], [10.37, 9.964, 18.182], [8.589, 4.37, 27.724], [1.768, 5.409, 23.476], [5.086, 4.368, 27.726], [1.592, 8.18, 26.172], [6.837, 5.518, 27.29], [10.338, 4.037, 25.909], [6.289, 6.123, 18.552], [5.095, 9.606, 27.71], [10.342, 0.256, 27.298], [1.705, 9.162, 22.233], [6.837, 4.038, 25.914], [1.591, 4.37, 27.719], [8.592, 8.177, 26.176], [5.306, 3.737, 22.173], [1.588, 6.81, 27.644], [6.835, 6.765, 25.698], [5.22, 2.643, 24.0], [10.366, 6.555, 23.554], [6.846, 9.295, 25.895], [3.341, 6.77, 25.694], [8.642, 9.029, 20.165], [3.395, -0.038, 21.906], [8.586, 1.552, 27.682], [1.593, 9.608, 27.71], [1.591, 1.551, 27.671], [10.302, 1.314, 23.621], [5.093, 8.178, 26.174], [8.586, 6.81, 27.653], [8.613, 3.974, 22.448], [5.07, 7.934, 24.025], [4.789, 4.755, 20.344], [8.75, 4.019, 20.199], [10.333, 6.766, 25.695], [8.596, 9.607, 27.715], [8.591, 5.406, 23.912], [1.927, 5.192, 20.522], [8.144, 9.703, 15.484], [3.341, 5.518, 27.283], [1.527, 0.169, 23.573], [8.586, 2.924, 26.207], [1.472, 2.657, 24.037], [8.47, 9.084, 22.458], [10.339, 5.518, 27.285], [8.98, 1.329, 19.503], [8.573, 7.868, 24.065], [6.844, 0.256, 27.299], [3.345, 1.514, 25.719], [1.411, 3.835, 22.17], [10.341, 9.295, 25.893], [3.344, 0.256, 27.296], [8.628, 0.083, 23.862], [3.337, 1.375, 23.535], [5.112, 9.21, 22.33], [5.034, 0.157, 23.795], [5.024, 0.383, 18.524], [1.875, 5.807, 18.867], [7.462, 7.839, 15.561], [1.585, 9.552, 16.374], [3.234, 0.863, 12.843], [5.441, 8.748, 20.141], [3.733, 3.084, 18.393], [5.457, 10.397, 12.488], [11.522, 4.727, 17.904], [8.051, 7.744, 13.771], [1.954, 6.251, 14.547], [11.631, 9.547, 20.22], [7.29, 1.22, 17.335], [3.455, 1.808, 19.519], [2.046, 2.354, 20.406], [7.583, 0.911, 15.679], [10.614, 2.98, 13.523], [1.144, 4.81, 14.887], [2.515, 0.452, 18.469], [8.82, 6.373, 11.648], [3.316, 7.895, 22.028], [10.195, 8.496, 12.531], [10.346, 8.06, 22.202], [5.237, 9.164, 18.464], [0.975, 7.421, 15.243], [6.421, 8.55, 17.212], [4.748, 2.045, 20.683], [8.242, 2.972, 18.93], [5.217, 4.828, 18.624], [4.522, 9.896, 14.166], [7.003, 2.562, 22.07], [6.086, 0.966, 14.869], [3.792, 10.491, 15.534], [8.983, 3.58, 17.582], [3.305, 8.652, 13.478], [6.842, 7.842, 22.174], [10.002, 0.109, 21.755], [9.846, 10.235, 19.937], [3.565, 5.813, 18.214], [1.62, 1.939, 13.498], [1.714, 9.378, 18.025], [3.601, 8.605, 18.054], [1.87, 1.672, 15.089], [10.277, 2.634, 22.084], [5.084, 2.514, 12.056], [10.261, 5.158, 22.085], [4.896, 5.389, 23.413], [8.628, 2.342, 15.095]]}, "run_times": ["melt and quench of 2 cells with the learned potential PET-MAD, 64 runs (192 atoms): 2,609 to 7,186 s each on 4 vCPUs (AMD EPYC, Intel Xeon).", "r²SCAN relaxation, 127 runs (192 atoms): 134 to 1,825 s each on 16 vCPUs (AMD EPYC, Intel Xeon).", "HSE06 single point, 4 runs (192 atoms): 673 to 874 s each on 16 vCPUs (AMD EPYC)."]}